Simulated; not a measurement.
{"formula": "Ba2Cu2Te2S", "space_group": "C2/m", "property": "relaxed structure and formation energy", "method": {"name": "r²SCAN+rVV10", "program": "dft", "known_error": "On compounds with a large volume per atom in our tests, it missed measured formation enthalpies by 0.06 eV per atom and volumes by 1.7% on average. Its competing phases and elements may have used any of our builds. Put on one zero, their energies agreed within 0.13 meV per atom in nine of ten, but about one magnetic run in fifty ended in another state."}, "notes": ["A learned potential took the relaxation's first steps, and DFT finished it. No distortion of lower symmetry was looked for, except any that an order of spins or orbitals brings, so the crystal may be unstable against one.", "The values with spin–orbit coupling rest on a further run, with no atom moved. All the others leave it out.", "The hull is built from a list of measured and predicted phases of these elements, in the same method. Most of those were relaxed by a learned potential and then loosely by DFT, which in a few left the potential's cell as it was.", "In our tests the cohesive energies of 22 transition metals missed by 0.4 eV per atom on average, and a compound carries its elements' errors in proportion.", "The formation energy is relative to bcc Ba, fcc Cu, trigonal Te and orthorhombic S₈.", "Our list of phases has no other structure of this formula, so none was compared.", "r²SCAN+rVV10 puts Cu's and Ag's filled d levels too high, so such a compound's gap is typically 0.6 to 1.1 eV too narrow, and can close.", "With spin–orbit coupling a gap in r²SCAN+rVV10 is usually too narrow, so it needn't be nearer the real one than the gap without."], "values": {"formation_energy_eV_per_atom": -1.308, "energy_above_hull_meV_per_atom": 31, "cohesive_energy_eV_per_atom": 4.28, "band_gap_eV": 1.08, "gap_is_direct": false, "least_direct_gap_eV": 1.1, "density_g_per_cm3": 6.01, "volume_Å3_per_atom": 27.19, "magnetic_order": "none", "formation_energy_with_spin_orbit_eV_per_atom": -1.303, "band_gap_with_spin_orbit_eV": 0.95, "least_direct_gap_with_spin_orbit_eV": 0.99, "dimensions_of_bonding": 3, "is_polar": false, "nearest_neighbours_Å": {"Cu–S": 2.38, "Cu–Te": 2.67, "Ba–S": 3.04}, "neighbours": {"Ba": "2 S at 3.04 Å (91° apart) and 5 Te (1 at 3.50, 2 at 3.60 and 2 at 3.65 Å)", "Cu": "1 S at 2.38 Å, 3 Te (2 at 2.67 and 1 at 2.68 Å) and 2 Cu at 2.91 Å [CuSTe₃ tetrahedron, angles 106 to 114°]", "Te": "3 Cu (2 at 2.67 and 1 at 2.68 Å) and 5 Ba (1 at 3.50, 2 at 3.60 and 2 at 3.65 Å)", "S": "2 Cu at 2.38 Å (180° apart) and 4 Ba at 3.04 Å"}, "shortest_distances_of_other_pairs_Å": {"Ba–Cu": 3.68, "Ba–Ba": 4.0}, "lowest_mixture_of_other_formulas": [{"formula": "Ba4Cu11Te8S2", "space_group": "Pm", "share_of_atoms": 0.595, "formation_energy_eV_per_atom": -0.79, "structure_is_from": "the Materials Project"}, {"formula": "BaS", "space_group": "Fm-3m", "share_of_atoms": 0.191, "formation_energy_eV_per_atom": -2.448, "structure_is_from": "the Materials Project"}, {"formula": "BaTe", "space_group": "Fm-3m", "share_of_atoms": 0.191, "formation_energy_eV_per_atom": -2.114, "structure_is_from": "the Materials Project"}, {"formula": "Cu", "share_of_atoms": 0.024}], "energy_above_that_mixture_meV_per_atom": 31}, "structure": {"cell": {"a": 12.749, "b": 4.339, "c": 8.032, "beta": 121.05}, "sites": [["Ba", "4i", 0.4572, 0, 0.7068], ["Cu", "4i", 0.2044, 0, 0.0657], ["Te", "4i", 0.1868, 0, 0.7189], ["S", "2a", 0, 0, 0]], "relaxed_in": "r²SCAN+rVV10", "before_relaxation": {"source": "a calculated one from the Alexandria database", "space_group": "C2/m", "cell": {"a": 12.884, "b": 4.387, "c": 8.186, "beta": 121.06}, "sites": [["Ba", "4i", 0.4579, 0, 0.7105], ["Cu", "4i", 0.2044, 0, 0.0645], ["Te", "4i", 0.1858, 0, 0.7193], ["S", "2a", 0, 0, 0]]}}, "notes_on_the_results": {"notes": ["Through its 5 Te and 2 S, Ba shares faces with 3 Ba, edges with 5 Ba and 6 Cu, and corners with 6 Ba and 7 Cu. Through its 3 Te and 1 S, Cu shares edges with 6 Ba and 2 Cu, and corners with 7 Ba and 3 Cu (Cu–Te/S–Cu 108 to 180°).", "No moments survive from a start with parallel spins.", "The band gap is indirect, from a point near k = (0.53, 0, −0.05) to the zone-boundary point k = (1, 0, 0). The least direct gap lies at the zone-boundary point k = (1, 0, 0). Here k is in the reciprocal axes of the conventional cell."]}, "run_times": {"relaxation_and_ground_state": ["The learned potential PET-MAD, first guess at the structure, which DFT may not use (7 atoms): 19 s on 4 vCPUs (AMD EPYC).", "r²SCAN+rVV10 single point, 3 runs (7 atoms): from 7 s (36 k-points) to 15 s (200 k-points) on 4 vCPUs (AMD EPYC), summing to 35 s.", "r²SCAN+rVV10 relaxation (7 atoms, 60 k-points, 5 steps): 14 s on 4 vCPUs (AMD EPYC).", "r²SCAN+rVV10 single point with band energies (7 atoms, 48 k-points, bands at 105 k-points): 7 s on 16 vCPUs (AMD EPYC).", "r²SCAN+rVV10 single point with band energies, 2 runs (7 atoms, 48 k-points): 9 s (bands at 10 k-points) and 11 s (bands at 20 k-points) on 4 vCPUs (AMD EPYC).", "r²SCAN+rVV10+SOC single point with band energies, 2 runs (7 atoms, 36 k-points): 9 s (with a search for the band edges over many further k-points) and 11 s (bands at 10 k-points) on 16 vCPUs (AMD EPYC).", "Together these used 13 vCPU-minutes."]}}